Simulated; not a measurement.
{"formula": "TaMnFeSn", "space_group": "F-43m", "property": "magnetic moments under pressure", "method": {"name": "r²SCAN, from cells of slightly less and more volume with the shape and atoms relaxed, at 0 K", "program": "dft", "known_error": "In our tests of r²SCAN on three strongly magnetic metals, the net moment's fall with pressure was within 12% of the measured one in two of them, but three times too small in YFe₂, and in 29 crystals whose d ln m/d ln V was 1 or more, another meta-GGA found no magnetic order in half, and typically differed by a factor of two in the rest."}, "notes": ["The values leave out spin–orbit coupling.", "The remaining notes are on the crystal's structure and ground state.", "r²SCAN puts the magnetic metals Cr, Fe and Co too low in energy beside many of their compounds, so one that has been made can seem unstable, most of all where that element is among its competing phases. r²SCAN puts grey tin, the reference for Sn, about 0.1 eV per atom too far below white tin, the metal (against the real difference in Mehl et al., arXiv:2010.07168). So a metal's formation energy can be about 0.1 eV too high for each Sn atom, as our fit to measured intermetallics also finds, with a wide scatter. That changes its energy above the hull only where elemental Sn is a competing phase.", "r²SCAN can give a metal moments that are too large, or that the real one lacks, and can choose the wrong order."], "caution": "The crystal's structure or ground state is in some doubt; see the notes after the results.", "structure": {"cell": {"a": 6.245}, "sites": [["Ta", "4a", 0, 0, 0], ["Mn", "4c", 0.25, 0.25, 0.25], ["Fe", "4d", 0.75, 0.75, 0.75], ["Sn", "4b", 0.5, 0.5, 0.5]], "relaxed_in": "r²SCAN", "starting_structure": "a calculated one from the Open Quantum Materials Database"}, "values": {"log_moment_slope_with_log_volume": 1.61, "hydrostatic_bulk_modulus_GPa": 144}, "ground_state": {"method": "r²SCAN", "program": "dft", "energy_above_hull_meV_per_atom": 111, "magnetic_order": "antiferromagnetic"}, "notes_on_the_results": {"notes": ["With 2% less and more volume (steps of 0.02 in ln V), and the shape and atoms relaxed, in the same magnetic order, the pressure changes by +3.01 and −2.75 GPa, which is a bulk modulus of 144 GPa.", "The integral of the spin density's size, which is 1.43 μB per atom, changes by −3.29% when squeezed and by +3.14% when stretched, so d ln m/d ln V is 1.61.", "The remaining notes are on the crystal's structure and ground state.", "In its magnetic order, a distortion strains the crystal by up to 1.1%, which is averaged out in the structure that is given."]}, "run_times": {"this_property": ["r²SCAN relaxation in a fixed cell, 7 runs (8 atoms, 720 k-points, spin-polarised, 1 step): 11 to 28 s each on 16 vCPUs, summing to 2.1 min."]}}